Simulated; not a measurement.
{"formula": "Rb2SrP2O6", "space_group": "C2/m", "property": "phonon spectrum", "method": {"name": "harmonic phonons by finite displacements in r²SCAN", "program": "The DFT code for the forces and phonopy 4.13 for the interpolation, with our own scripts for the force constants and sums", "known_error": "In our tests of r²SCAN on insulators without moments, the highest optical frequency at Γ, without any longitudinal shift, was typically 1.3% from the measured one (91 crystals) and the entropy at 298 K 1.2% (62), with nine in ten within about 6 and 4%, but one soft polar mode was 30% too low."}, "notes": ["The force constants are from frozen waves at 6 distinct wavevectors, on a superlattice that is at least 11 Å across.", "The LO–TO splitting is from Born charges and ε∞ found by perturbation theory with r²SCAN.", "The optical frequencies at Γ are without the shift of the longitudinal modes.", "The sums over the modes are given whether or not the crystal survives to each temperature, and leave out anharmonicity and thermal expansion.", "An instability between the calculated wavevectors could be missed, as could a weak one to a uniform strain.", "The Debye temperature is that of a Debye spectrum with the same mean frequency, and can lie far from the usual one, which rests on the sound waves.", "The dispersion's lines are in the reciprocal axes of the conventional cell, and run from Γ up to the wave that doubles the primitive cell. A point with * is interpolated, which is least sure for the lowest branches, and can make a real mode imaginary. At ζ = 0 the longitudinal modes have their shift for that direction.", "Wavevectors q are in the reciprocal axes of the conventional cell.", "The remaining notes are on the crystal's structure and ground state.", "The gap in r²SCAN is typically 20 to 30% too narrow, by our tests."], "values": {"has_imaginary_modes": false, "highest_frequency_cm-1": 1150, "optical_frequencies_at_gamma_cm-1": [61, 63, 72, 74, 104, 110, 114, 122, 123, 146, 159, 162, 180, 218, 239, 303, 318, 327, 449, 461, 498, 504, 506, 665, 918, 1033, 1050, 1058, 1064, 1072], "highest_longitudinal_frequency_at_gamma_cm-1": 1149, "frequencies_at_zone_boundary_cm-1": {"q = (0, 0, 1/2)": [34, 60, 63, 63, 71, 72, 108, 114, 119, 126, 134, 138, 149, 154, 161, 164, 216, 229, 303, 321, 326, 459, 465, 492, 501, 560, 663, 958, 1030, 1051, 1060, 1062, 1073], "q = (1, 0, 0)": [49, 58, 79, 80, 82, 94, 95, 96, 106, 120, 136, 138, 151, 154, 168, 177, 226, 244, 286, 317, 331, 459, 472, 492, 509, 527, 664, 916, 1031, 1048, 1066, 1094, 1110], "q = (1/2, 1/2, 0)": [53, 62, 66, 84, 86, 92, 101, 109, 116, 131, 135, 144, 156, 163, 174, 176, 207, 254, 294, 314, 331, 455, 469, 501, 506, 513, 664, 919, 1030, 1055, 1060, 1066, 1143], "q = (1, 0, 1/2)": [54, 56, 71, 82, 90, 95, 96, 120, 121, 123, 123, 139, 161, 161, 171, 176, 228, 230, 294, 325, 328, 448, 473, 499, 512, 521, 662, 920, 1031, 1050, 1063, 1064, 1141], "q = (1/2, 1/2, 1/2)": [56, 58, 76, 76, 81, 88, 100, 102, 111, 114, 131, 150, 154, 154, 166, 178, 222, 245, 292, 304, 341, 460, 467, 496, 506, 534, 663, 916, 1030, 1053, 1073, 1083, 1109]}, "dispersion_cm-1": {"(ζ, 0, 0)": {"ζ = 0": [0, 0, 0, 61, 63, 75, 75, 104, 110, 118, 122, 123, 146, 159, 168, 210, 239, 248, 303, 318, 327, 449, 466, 498, 504, 516, 665, 921, 1033, 1050, 1058, 1064, 1141], "ζ = 1/2*": [38, 41, 62, 69, 73, 85, 90, 101, 106, 109, 124, 144, 151, 164, 166, 194, 223, 244, 299, 324, 326, 454, 469, 494, 504, 526, 665, 921, 1032, 1049, 1065, 1067, 1132], "ζ = 1": [49, 58, 79, 80, 82, 94, 95, 96, 106, 120, 136, 138, 151, 154, 168, 177, 226, 244, 286, 317, 331, 459, 472, 492, 509, 527, 664, 916, 1031, 1048, 1066, 1094, 1110]}, "(0, ζ, 0)": {"ζ = 0": [0, 0, 0, 61, 63, 72, 75, 104, 114, 116, 122, 123, 147, 161, 180, 198, 218, 267, 303, 318, 327, 458, 461, 498, 504, 506, 665, 918, 1033, 1050, 1058, 1072, 1144], "ζ = 1/2*": [56, 59, 74, 83, 85, 96, 103, 105, 121, 123, 138, 139, 143, 167, 173, 181, 209, 249, 293, 313, 326, 462, 463, 497, 507, 516, 665, 915, 1029, 1055, 1061, 1078, 1134], "ζ = 1": [49, 58, 79, 80, 82, 94, 95, 96, 106, 120, 136, 138, 151, 154, 168, 177, 226, 244, 286, 317, 331, 459, 472, 492, 509, 527, 664, 916, 1031, 1048, 1066, 1094, 1110]}, "(0, 0, ζ)": {"ζ = 0": [0, 0, 0, 61, 63, 75, 91, 104, 110, 114, 122, 123, 146, 159, 162, 210, 234, 239, 303, 318, 327, 449, 461, 498, 504, 565, 665, 952, 1033, 1050, 1058, 1064, 1075], "ζ = 1/4*": [29, 42, 56, 63, 64, 72, 99, 106, 113, 116, 128, 129, 142, 157, 158, 200, 224, 235, 306, 321, 324, 454, 463, 496, 503, 562, 664, 955, 1031, 1051, 1059, 1063, 1074], "ζ = 1/2": [34, 60, 63, 63, 71, 72, 108, 114, 119, 126, 134, 138, 149, 154, 161, 164, 216, 229, 303, 321, 326, 459, 465, 492, 501, 560, 663, 958, 1030, 1051, 1060, 1062, 1073]}}, "density_of_states": {"bin_width_cm-1": 100, "percent_of_modes": [20, 28, 9, 7, 9, 6, 3, 0, 0, 3, 13, 3]}, "mean_frequency_cm-1": 381, "mean_frequency_by_element_cm-1": {"Rb": 82, "Sr": 148, "P": 600, "O": 447}, "debye_temperature_of_the_mean_frequency_K": 731, "widest_gap_cm-1": 250, "branch_groups": [{"branches": 18, "range_cm-1": [0, 267], "kinetic_energy_percent": {"O": 42, "Rb": 33, "Sr": 16}}, {"branches": 3, "range_cm-1": [286, 341], "kinetic_energy_percent": {"O": 84, "P": 14}}, {"branches": 2, "range_cm-1": [448, 475], "kinetic_energy_percent": {"O": 81, "P": 18}}, {"branches": 3, "range_cm-1": [492, 565], "kinetic_energy_percent": {"O": 63, "P": 37}}, {"branches": 1, "range_cm-1": [662, 665], "kinetic_energy_percent": {"P": 58, "O": 42}}, {"branches": 1, "range_cm-1": [915, 958], "kinetic_energy_percent": {"O": 92}}, {"branches": 1, "range_cm-1": [1029, 1033], "kinetic_energy_percent": {"O": 76, "P": 24}}, {"branches": 4, "range_cm-1": [1048, 1150], "kinetic_energy_percent": {"O": 58, "P": 42}}], "zero_point_energy_meV_per_atom": 70.9, "vibrational_free_energy_meV_per_atom": {"50 K": 70, "100 K": 67, "200 K": 53, "298 K": 31, "600 K": -73, "1000 K": -263}, "vibrational_entropy_J_per_K_mol_atoms": {"50 K": 3.1, "100 K": 9.0, "200 K": 18.3, "298 K": 25.2, "600 K": 39.6, "1000 K": 51.5}, "isochoric_heat_capacity_J_per_K_mol_atoms": {"50 K": 5.9, "100 K": 11.0, "200 K": 15.9, "298 K": 18.5, "600 K": 22.4, "1000 K": 23.9}, "isochoric_specific_heat_at_298_K_J_per_g_K": 0.49, "mean_on_site_force_constant_N_per_m": {"Rb": 39, "Sr": 131, "P": 906, "O": 300}, "rms_displacement_along_one_axis_at_298_K_Å": {"Rb": 0.131, "Sr": 0.084, "P": 0.083, "O": 0.122}, "rms_displacement_along_one_axis_at_0_K_Å": {"Rb": 0.052, "Sr": 0.039, "P": 0.043, "O": 0.067}, "rms_displacement_by_axis_at_298_K_Å": {"Rb": {"a": 0.112, "b": 0.115, "c": 0.154}, "Sr": {"a": 0.083, "b": 0.082, "c": 0.083}, "P": {"a": 0.083, "b": 0.084, "c": 0.08}, "O": {"a": 0.118, "b": 0.119, "c": 0.128}}}, "structure": {"cell": {"a": 10.479, "b": 5.996, "c": 6.954, "beta": 122.39}, "sites": [["Rb", "4i", 0.2191, 0, 0.6938], ["Sr", "2a", 0, 0, 0], ["P", "4i", 0.4517, 0, 0.3162], ["O", "4i", 0.2795, 0, 0.1999], ["O", "8j", 0.0097, 0.2875, 0.2643]], "relaxed_in": "r²SCAN", "starting_structure": "a calculated one from the Alexandria database"}, "ground_state": {"method": "r²SCAN", "program": "dft", "energy_above_hull_meV_per_atom": 3, "magnetic_order": "none"}, "notes_on_the_results": {"notes": ["The zone's boundary is listed only where a wave doubles the cell. The softest mode there has 43% of its kinetic energy on Rb, 33% on O and 16% on Sr. O moves furthest."]}, "run_times": {"this_property": ["r²SCAN single point, 92 runs: from 13 s (11 atoms, 4×4×4 k-mesh) to 50 s (22 atoms, 32 k-points) on 4 vCPUs (Intel Xeon), summing to 52 min.", "r²SCAN DFPT permittivity and Born charges with their ground state (11 atoms, 60 k-points, further k-points of its own for the field's response): 12 s on 16 vCPUs (Intel Xeon).", "phonopy, phonon spectrum and thermal properties from given force constants (11 atoms): 4 s on 4 vCPUs (AMD EPYC).", "phonopy, phonon density of states from given force constants (11 atoms): 3 s on 4 vCPUs (AMD EPYC).", "phonopy, phonon dispersion from given force constants (11 atoms): 1 s on 4 vCPUs (AMD EPYC).", "Together these used 3.5 vCPU-hours."]}}